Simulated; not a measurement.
{"series": "CH3CH(CH2)NC(CH3)NCH(CH3)CH3* → CH3CH(CH3)NC(CH3)NC(CH2)CH3* + H*, on the clean faces of conductors", "what_changes": "the face", "about": "These values are gathered from the members' own records, and the series may have further members that aren't given here. A pair of members is compared in the methods that have both. The methods disagree on it if two put it in opposite orders, each by more than any stated margin, and it's otherwise too close to tell if one is within that margin. Signs are counted likewise. A percentage is null where the mean size is within the margin. Agreement between methods doesn't show that they're right.", "quantities": [{"quantity": "the reaction's energy, in eV", "methods_and_checks": ["Plane-wave PAW DFT. rev-vdW-DF2 made the structures and vibrations, from starts that learned potentials proposed, and r²SCAN+rVV10, optB88-vdW and RPBE are single points on those structures. optB88-vdW is close kin to rev-vdW-DF2, so their agreement shows little, and RPBE has no dispersion, so it binds large fragments too weakly. A star marks what is adsorbed. Each fragment is alone in its cell on a clean face, where a film that grows is crowded and rough. Energies are electronic, with no zero-point energy unless they say so. Against 9 binding energies of H, O and small molecules on Ru, Rh and Ir, derived from measurements, the mean absolute error was 0.33 eV (29% of the mean size) in rev-vdW-DF2, 0.49 (43%) in r²SCAN+rVV10, 0.33 (29%) in optB88-vdW and 0.29 (25%) in RPBE. In rev-vdW-DF2, all of them were too strong. RPBE's error is mostly that of NH₃ and two alkanes, which it binds too weakly or not at all. In rev-vdW-DF2, 7 differences between them of over 0.2 eV (0.61 on average) were 25% off, and 100% had the right sign. So rev-vdW-DF2 missed our pass mark (0.2 eV and 25%, with differences under 50% off and 85% right in sign). Trends between faces are barely tested. No measured case had a halogen, a precursor or a large ligand, or was on Mo or a compound."], "members": [{"member": "CoSi(100)", "rev-vdW-DF2": -0.07, "r²SCAN+rVV10": -0.1, "optB88-vdW": -0.02, "RPBE": 0.04}, {"member": "θ-CuAl₂(001)", "rev-vdW-DF2": 0.32, "r²SCAN+rVV10": 0.32, "optB88-vdW": 0.29, "RPBE": 0.76}], "agreement": {"margin": 0.05, "all methods but RPBE": {"on_each_member's_sign": {"agree": 1, "disagree": 0, "too_close_to_tell": 1}, "on_each_pair's_order": {"agree": 1, "disagree": 0}}, "all methods": {"on_each_member's_sign": {"agree": 1, "disagree": 0, "too_close_to_tell": 1}, "on_each_pair's_order": {"agree": 1, "disagree": 0}}, "r²SCAN+rVV10 against rev-vdW-DF2": {"on_each_member's_sign": {"agree": 2, "disagree": 0}, "on_each_pair's_order": {"agree": 1, "disagree": 0}, "mean_difference": -0.015, "mean_absolute_difference_as_percent_of_the_mean_size": 7.7, "mean_absolute_difference_in_changes_between_members_as_percent_of_their_mean_size": 7.7}, "optB88-vdW against rev-vdW-DF2": {"on_each_member's_sign": {"agree": 1, "disagree": 0, "too_close_to_tell": 1}, "on_each_pair's_order": {"agree": 1, "disagree": 0}, "mean_difference": 0.01, "mean_absolute_difference_as_percent_of_the_mean_size": 20.5, "mean_absolute_difference_in_changes_between_members_as_percent_of_their_mean_size": 20.5}, "RPBE against rev-vdW-DF2": {"on_each_member's_sign": {"agree": 1, "disagree": 0, "too_close_to_tell": 1}, "on_each_pair's_order": {"agree": 1, "disagree": 0}, "mean_difference": 0.275, "mean_absolute_difference_as_percent_of_the_mean_size": 141.0, "mean_absolute_difference_in_changes_between_members_as_percent_of_their_mean_size": 84.6}}}, {"quantity": "the barrier, as the rise from the reactants to the highest of them, the top and the products, in eV", "methods_and_checks": ["Plane-wave PAW DFT. rev-vdW-DF2 made the structures and vibrations, from starts that learned potentials proposed, and r²SCAN+rVV10, optB88-vdW and RPBE are single points on those structures. optB88-vdW is close kin to rev-vdW-DF2, so their agreement shows little, and RPBE has no dispersion, so it binds large fragments too weakly. A star marks what is adsorbed. Each fragment is alone in its cell on a clean face, where a film that grows is crowded and rough. Energies are electronic, with no zero-point energy unless they say so. Against 15 barriers of small molecules on Ru, Rh, Ir and NiAl, derived from measurements (three are those of functionals that match molecular beams, one of them RPBE), the mean absolute error was 0.41 eV (46% of the mean size) in rev-vdW-DF2, 0.50 (55%) in r²SCAN+rVV10, 0.35 (39%) in optB88-vdW and 0.16 (18%) in RPBE. On average rev-vdW-DF2 put the 7 from the gas 0.56 eV (77%) too low, the 5 splittings on the surface 0.29 eV (31%) too low and the 3 recombinations 0.28 eV (22%) too high. In rev-vdW-DF2, 29 differences between them of over 0.2 eV (0.87 on average) were 58% off, and 86% had the right sign. So rev-vdW-DF2 missed our pass mark (0.2 eV and 25%, with differences under 50% off and 85% right in sign). RPBE met it. Trends between faces are barely tested. No measured case had a halogen, a precursor or a large ligand, or was on Mo or a silicide."], "members": [{"member": "CoSi(100)", "rev-vdW-DF2": 0.79, "r²SCAN+rVV10": 0.76, "optB88-vdW": 0.89, "RPBE": 0.91}, {"member": "θ-CuAl₂(001)", "rev-vdW-DF2": 0.98, "r²SCAN+rVV10": 0.97, "optB88-vdW": 1.01, "RPBE": 1.1}], "agreement": {"margin": 0.05, "all methods but RPBE": {"on_each_member's_sign": {"agree": 2, "disagree": 0}, "on_each_pair's_order": {"agree": 1, "disagree": 0}}, "all methods": {"on_each_member's_sign": {"agree": 2, "disagree": 0}, "on_each_pair's_order": {"agree": 1, "disagree": 0}}, "r²SCAN+rVV10 against rev-vdW-DF2": {"on_each_member's_sign": {"agree": 2, "disagree": 0}, "on_each_pair's_order": {"agree": 1, "disagree": 0}, "mean_difference": -0.02, "mean_absolute_difference_as_percent_of_the_mean_size": 2.3, "mean_absolute_difference_in_changes_between_members_as_percent_of_their_mean_size": 10.5}, "optB88-vdW against rev-vdW-DF2": {"on_each_member's_sign": {"agree": 2, "disagree": 0}, "on_each_pair's_order": {"agree": 1, "disagree": 0}, "mean_difference": 0.065, "mean_absolute_difference_as_percent_of_the_mean_size": 7.3, "mean_absolute_difference_in_changes_between_members_as_percent_of_their_mean_size": 36.8}, "RPBE against rev-vdW-DF2": {"on_each_member's_sign": {"agree": 2, "disagree": 0}, "on_each_pair's_order": {"agree": 1, "disagree": 0}, "mean_difference": 0.12, "mean_absolute_difference_as_percent_of_the_mean_size": 13.6, "mean_absolute_difference_in_changes_between_members_as_percent_of_their_mean_size": 0.0}}}]}